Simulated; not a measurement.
{"formula": "YNb2Al4", "space_group": "I4/mmm", "property": "surface energy and work function", "of": {"face": "(1 0 0)", "termination": "2 Al, with YNb2 at 1.34 Å beneath it as cut"}, "method": {"name": "r²SCAN on a slab", "program": "dft", "known_error": "In our r²SCAN tests, work functions were 0.2 eV too low on average and up to 0.7 (37 faces of 16 crystals), and five elements' mean surface energies within 21% of measurement; compounds' are untested."}, "notes": ["The surface stress is rough: in our test on one face of a metal, it went from 0.8 to 1.9 N/m with the mesh and the thickness.", "The cut breaks 21.2 Nb–Al (2.85 Å), 10.6 Al–Al (2.95 Å) and 10.6 Y–Al (2.98 Å) bonds per nm², for the two new faces together.", "The slab is bare and stoichiometric. A learned potential (PET-OMat) chose its cut and starting positions, from which r²SCAN relaxed it. A reconstruction may have been missed, and no other thickness was tried."], "values": {"surface_energy_J_per_m2": 1.87, "work_function_eV": 4.41, "tensile_surface_stress_averaged_over_directions_N_per_m": 2.9, "outer_atoms_move_out_from_slab_middle_A": {"Al": -0.05}}, "structure": {"cell": {"a": 6.885, "c": 5.473}, "sites": [["Y", "2a", 0, 0, 0], ["Nb", "4d", 0, 0.5, 0.25], ["Al", "8h", 0.3061, 0.3061, 0]], "relaxed_in": "r²SCAN", "starting_structure": "a calculated one, made by putting other elements into a structure from the Materials Project or the Crystallography Open Database and relaxing it with the learned potential PET-OMat", "slab": {"atoms": 28, "thickness_A": 13.8, "surface_cell": {"a": 5.47, "b": 6.89, "gamma": 90.0}}}, "ground_state": {"method": "r²SCAN", "program": "dft", "energy_above_hull_meV_per_atom": 0, "magnetic_order": "none"}, "run_times": {"this_property": ["The learned potential PET-OMat, first guess at the structure, which DFT may not use (7 atoms): 13 s on 4 vCPUs (AMD EPYC).", "The learned potential PET-OMat, screening and relaxations of candidate slabs, 3 runs (at most 112 atoms): from 37 s (1 face) to 2.9 min (12 faces) on 16 vCPUs, summing to 4.2 min.", "r²SCAN relaxation in a fixed cell (21 atoms, 49 k-points, cell with vacuum, 4 steps): 52 s on 4 vCPUs (Intel Xeon 6975P-C).", "r²SCAN relaxation in a fixed cell, 3 runs (cell with vacuum): from 18 s (28 atoms, 42 k-points, 4 steps) to 67 s (56 atoms, 28 k-points, 6 steps) on 16 vCPUs, summing to 2.1 min.", "r²SCAN single point, 4 runs: from 25 s (7 atoms, 1,600 k-points) to 37 s (21 atoms, 100 k-points, cell with vacuum) on 4 vCPUs, summing to 2.1 min.", "r²SCAN single point, 4 runs: from 25 s (14 atoms, 800 k-points) to 1.7 min (56 atoms, 50 k-points, cell with vacuum) on 16 vCPUs, summing to 3.8 min.", "Together these used 2.9 vCPU-hours.", "These runs were for 4 cuts of its faces together."]}}